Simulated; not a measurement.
{"what": "the Si 2p and N 1s XPS lines at a defect", "defect": "a dangling bond on Si, backed by two N and one O", "place": "3.4 Å into the amorphous Si₂N₂O from interface 2, Si(001) under Si₂N₂O", "stack": "Si₂N₂O on Si(001)", "model": "The clean cell has 244 atoms and is 11.5 × 11.5 Å in the plane. It repeats 18 Å of Si and 10 Å of amorphous Si₂N₂O, with no vacuum. In the plane the Si has r²SCAN's lattice constant (a = 5.444 Å). The film is one small, fully bonded network of about 2.9 g/cm³, which stands in for the glass. The channel's atoms with one, two and three bonds to O or N number 2, 6 and 1 at interface 1, and 2, 6 and 1 at interface 2. The cell is one of 48 networks that were annealed by switching bonds under a model of springs, with eight H atoms on chosen sorts of site. The learned potential PET-MAD relaxed the lowest, and r²SCAN chose among eight for a low energy, a clean gap, a small field in the channel and a usual density. The first choice broke bonds as it aged, and this is a later one. The cell was aged until 47 anneals and pushes with PET-MAD proposed nothing that r²SCAN put 0.01 eV lower. r²SCAN then relaxed its atoms and its period. A real interface has many local structures, and this is only one.", "method": "XPS binding energies by ΔSCF in VASP 6.6.1, with plane waves to 420 eV and PAW potentials, in the screened hybrid HSE06, the meta-GGA r²SCAN and the GGA PBEsol, each self-consistent. A binding energy is the total energy with one core electron taken from one atom, less the ground state's, with the atoms held. The valence electrons relax about the hole. The hole is spherical and has no spin, and the other core electrons are frozen, so there are no multiplets, spin–orbit splittings, satellites or widths. The structures were relaxed beforehand in our DFT code's HSE06. The runs have the one k-point (¼, ¼, ¼). The electron leaves the cell, and the hole's periodic images are removed by this study's own solution of Komsa and Pasquarello's model, with the layers' calculated optical permittivities. That leaves a lone hole at its nearest interface, with the thick layer on each side going on for ever, and with any layer of under 8.5 Å between them as it is. No layer has free carriers. The defect has the lowest form that a search found near its site, from starts that were built by rule or proposed by learned potentials. It's named as it was built, and its bonds show what it became. Only a few of the added and near atoms have a hole. Most near ones were picked for a bond to an added atom or for the largest change of their potential in our DFT code, so they aren't typical. Each charge has the spin that a search for lower electronic states found in our DFT code, and keeps it with the hole. Of the charges that stayed at the defect, those given are up to three that HSE06 has lowest as the Fermi level crosses the gap of Si, with the one at its top, and the neutral one of a bare O vacancy. None under −4 was tried, and those over +4 only for some impurities and added protons. The defect's own images are removed by that model too, with static permittivities, and its cell is lined up with the clean stack at the far atoms. The PAW files are H, N, O and Si_GW. VASP's warning from BRMIX comes once, as a charged cell's run starts from neutral atoms' densities, and is harmless there. Where mixing didn't settle, a run went on by direct minimisation, and any error from FEXCP is that first try's.", "known_errors": "Against measurements, this study's HSE06 values (r²SCAN's at metals) were off on average by 0.32 eV (28.4%) in 55 shifts of atoms at interfaces or defects (with the right sign in 50 of the 51 of 0.3 eV or more), 0.33 eV (12.1%) in 16 shifts between layers (with the right sign in 16 of the 16 of 0.3 eV or more) and 0.42 eV (42% of a typical shift of 1 eV) in 38 lines counted from another element's or from a metal's Fermi level. Our marks are 25% with nine right signs in ten for each of the first two groups, and 0.5 eV for the third. By those, the first misses. Without GeO₂'s values, whose miss led us to change Ge's PAW file, the first group was 0.29 eV (26.6%) off, and the first misses. 49 more measured values have no calculated one. A measured peak's assignment to a bonding is itself often inferred, and some were measured on another shell, as Ga's and Ge's 3d. Of the shifts in the first two groups, Si's 36 were 0.20 eV (10.8%) off. As a test of the frozen core, HSE06's shifts between gas molecules were set against all-electron ΔSCF in PySCF: Si 2p was, on average over 5 shifts, 0.26 eV (12%) too large; N 1s was, on average over 5 shifts, 0.07 eV (2%) off. In r²SCAN, a cell of twice the area moved six shifts in three clean stacks by up to 0.04 eV (4% of a shift of 1 eV), and a 4 × 4 mesh of k-points by up to 0.01. A shift between two layers includes this model's interface dipole. Its error can only be judged from the band offsets, which have the functional's own error too. Over this study's defects the size checks average 0.02, 0.03 and 0.07 eV at charges 0, ±1 and ±2 (about 9, 3 and 6% of the initial-state changes), though far-reaching forms have none. At ±3 and ±4, where few have one, the correction for the defect's images averages 0.4 eV (25%). No higher charge has one, so those are the least sure. ", "conventions": "A shift is positive where the binding energy is higher, and counts from a layer's mean line in the clean stack: Si 2p from that of the Si and N 1s from that of the amorphous Si₂N₂O. A mean line is that of the layer's regular inner atoms, with their mean initial state and the mean screening of up to three of them. A shift's initial-state part is that of the core's Kohn–Sham level in the ground state, and its final-state part is the rest, which comes from how the hole is screened. Each binding energy is calculated as a difference from the same line in a gas, and put on an absolute scale by the measured Si 2p at 107.3 eV in SiH₄ (as given in Ozaki, arXiv:1607.05544, 2016) and N 1s at 405.56 eV in NH₃ (as given in Huang, J. Chem. Theory Comput., 20, 7990, 2024). A shift uses no measured value. The valence edge of Si is its bulk's, at the layer's middle in the clean stack, in each functional's own bands, and a crystal's includes spin–orbit coupling. Its distance from this cell's last filled level is our DFT code's, with r²SCAN's for PBEsol. A measurement from the Fermi level is higher by that level's height over the edge. An IAO charge is an atom's charge in our DFT code's intrinsic atomic orbitals, in HSE06, without the hole. Atoms keep their numbers in the clean stack. A depth counts from the plane that divides two layers, which an interface's own atoms can lie on either side of. Both interfaces are Si(001) under Si₂N₂O. Added atoms follow the last. A change is an atom's binding energy with the defect, less its own in the clean stack. Places in Å count from the defect's centre, with z across the layers. A size check is what a cell of twice the area, relaxed again, would add to a line's initial-state part, going by the potential at that atom in our DFT code's HSE06. The values don't include it.", "mean_lines_of_the_clean_stack": [{"line": "Si 2p", "layer": "Si", "inner_atoms": 81, "of_which_a_hole_counts_in_the_mean": 1, "shift_eV": "the zero", "Si 2p binding energy from the valence edge of Si, eV": {"HSE06": 99.16, "r²SCAN": 99.3, "PBEsol": 99.62}, "standard_deviation_of_their_initial_state_shifts_in_PBEsol_eV": 0.12, "slope_of_the_layer's_initial_state_shifts_along_z_in_PBEsol_eV_per_nm": -0.03, "part of the line that is screening by the other layers, in the continuum model, eV": 0.02}, {"line": "Si 2p", "layer": "amorphous Si₂N₂O", "inner_atoms": 18, "of_which_a_hole_counts_in_the_mean": 3, "shift_eV": {"HSE06": 2.82, "r²SCAN": 2.94, "PBEsol": 2.61}, "Si 2p binding energy from the valence edge of Si, eV": {"HSE06": 101.98, "r²SCAN": 102.24, "PBEsol": 102.23}, "standard_deviation_of_their_initial_state_shifts_in_PBEsol_eV": 0.3, "slope_of_the_layer's_initial_state_shifts_along_z_in_PBEsol_eV_per_nm": 0.22, "part of the line that is screening by the other layers, in the continuum model, eV": -0.16}, {"line": "N 1s", "layer": "amorphous Si₂N₂O", "inner_atoms": 17, "of_which_a_hole_counts_in_the_mean": 3, "shift_eV": "the zero", "N 1s binding energy from the valence edge of Si, eV": {"HSE06": 397.24, "r²SCAN": 397.48, "PBEsol": 397.77}, "standard_deviation_of_their_initial_state_shifts_in_PBEsol_eV": 0.35, "slope_of_the_layer's_initial_state_shifts_along_z_in_PBEsol_eV_per_nm": 0.22, "part of the line that is screening by the other layers, in the continuum model, eV": -0.17}], "the_same_atoms_in_the_clean_stack": [{"atom": "Si175", "place": "3.4 Å into the amorphous Si₂N₂O from interface 2", "bonds_angstrom": {"H176": 1.433, "O232": 1.67, "N151": 1.706, "N160": 1.752}, "iao_charge": 1.38, "Si 2p shift, eV": {"HSE06": 2.41, "r²SCAN": 2.51, "PBEsol": 2.21}, "parts_of_PBEsol's_shift_eV": {"initial_state": 0.65, "final_state": 1.56}}, {"atom": "N162", "place": "2.7 Å into the amorphous Si₂N₂O from interface 2", "bonds_angstrom": {"Si212": 1.731, "Si198": 1.732, "Si192": 1.767}, "bond_angles_degrees": [86, 125, 147], "iao_charge": -1.15, "N 1s shift, eV": {"HSE06": -0.16, "r²SCAN": -0.17, "PBEsol": -0.16}, "parts_of_PBEsol's_shift_eV": {"initial_state": -0.03, "final_state": -0.13}}, {"atom": "Si198", "place": "1.4 Å into the amorphous Si₂N₂O from interface 2", "bonds_angstrom": {"O225": 1.59, "O232": 1.633, "N162": 1.732, "N144": 1.75}, "iao_charge": 1.66, "Si 2p shift, eV": {"HSE06": 3.07, "r²SCAN": 3.17, "PBEsol": 2.81}, "parts_of_PBEsol's_shift_eV": {"initial_state": 1.37, "final_state": 1.44}}], "with_the_defect": [{"charge": "+1", "net_spin_moment_mu_B": 0, "Fermi levels at which our DFT code's HSE06 has it lowest of the charges that stayed at the defect, in eV over the valence edge of Si where that layer comes nearest, in a gap of 1.13 eV": [0.0, 1.13], "place": "3.6 Å into the amorphous Si₂N₂O from interface 2", "new_bonds_angstrom": {"N162–Si175": 1.85}, "atoms_with_a_hole": [{"atom": "Si175", "which": "0.0 Å from the defect's centre", "place": "3.6 Å into the amorphous Si₂N₂O from interface 2", "bonds_angstrom": {"N151": 1.644, "O232": 1.66, "N160": 1.718, "N162": 1.849}, "iao_charge": 1.61, "Si 2p shift, eV": {"HSE06": 3.98, "r²SCAN": 4.04, "PBEsol": 3.64}, "parts_of_PBEsol's_shift_eV": {"initial_state": 2.16, "final_state": 1.48}, "change_eV": {"HSE06": 1.57, "r²SCAN": 1.53, "PBEsol": 1.43}, "parts_of_PBEsol's_change_eV": {"initial_state": 1.51, "final_state": -0.08}, "size_check_eV": -0.01}, {"atom": "N162", "which": "1.8 Å from the defect's centre", "place": "2.9 Å into the amorphous Si₂N₂O from interface 2", "bonds_angstrom": {"Si212": 1.844, "Si175": 1.849, "Si198": 1.866, "Si192": 1.88}, "iao_charge": -1.07, "N 1s shift, eV": {"HSE06": 1.87, "r²SCAN": 1.81, "PBEsol": 1.72}, "parts_of_PBEsol's_shift_eV": {"initial_state": 1.97, "final_state": -0.25}, "change_eV": {"HSE06": 2.04, "r²SCAN": 1.98, "PBEsol": 1.88}, "parts_of_PBEsol's_change_eV": {"initial_state": 2.01, "final_state": -0.13}, "size_check_eV": 0.0}, {"atom": "Si198", "which": "2.5 Å from the defect's centre", "place": "1.4 Å into the amorphous Si₂N₂O from interface 2", "bonds_angstrom": {"O225": 1.576, "O232": 1.66, "N144": 1.723, "N162": 1.866}, "iao_charge": 1.67, "Si 2p shift, eV": {"HSE06": 4.36, "r²SCAN": 4.4, "PBEsol": 3.94}, "parts_of_PBEsol's_shift_eV": {"initial_state": 2.6, "final_state": 1.34}, "change_eV": {"HSE06": 1.29, "r²SCAN": 1.23, "PBEsol": 1.13}, "parts_of_PBEsol's_change_eV": {"initial_state": 1.23, "final_state": -0.1}, "size_check_eV": 0.01}], "near_atoms_angstrom": {"Si175": [0.0, 0.0, 0.0], "N151": [0.29, 0.43, -1.56], "O232": [0.76, 0.77, 1.25], "N160": [-1.61, -0.49, 0.33], "N162": [0.67, -1.59, 0.67], "Si192": [-1.04, -1.7, 1.42], "Si198": [1.02, -0.57, 2.19], "Si186": [0.05, 1.99, -2.16], "Si195": [0.72, -0.64, -2.83], "N153": [0.68, -2.16, -2.08], "O222": [-1.24, 2.49, -1.36], "Si201": [-2.93, -0.66, -0.78], "Si212": [1.35, -2.74, -0.6], "N144": [-0.47, -1.07, 2.91], "O223": [-2.44, -0.56, -2.32], "H172": [3.05, 1.69, 0.6], "O228": [1.22, 2.97, -1.76]}, "PBEsol's initial-state changes of the near atoms' lines, with no hole, eV": {"Si175 2p": 1.51, "N151 1s": 0.81, "O232 1s": 0.98, "N160 1s": 0.71, "N162 1s": 2.01, "Si192 2p": 1.04, "Si198 2p": 1.23, "Si186 2p": 0.62, "Si195 2p": 0.47, "N153 1s": 0.47, "O222 1s": 0.54, "Si201 2p": 0.38, "Si212 2p": 0.89, "N144 1s": 0.93, "O223 1s": 0.45, "O228 1s": 0.4}}], "agreement_of_the_functionals_on_the_changes": {"margin": 0.1, "all methods": {"on_each_atom's_sign": {"agree": 3, "disagree": 0}, "on_each_pair's_order": {"agree": 3, "disagree": 0}}, "r²SCAN against HSE06": {"on_each_atom's_sign": {"agree": 3, "disagree": 0}, "on_each_pair's_order": {"agree": 3, "disagree": 0}, "mean_difference": -0.0533, "mean_absolute_difference_as_percent_of_the_mean_size": 3.3, "mean_absolute_difference_in_changes_between_atoms_as_percent_of_their_mean_size": 2.7}, "PBEsol against HSE06": {"on_each_atom's_sign": {"agree": 3, "disagree": 0}, "on_each_pair's_order": {"agree": 3, "disagree": 0}, "mean_difference": -0.153, "mean_absolute_difference_as_percent_of_the_mean_size": 9.4, "mean_absolute_difference_in_changes_between_atoms_as_percent_of_their_mean_size": 2.7}}, "median minutes for one hole on 32 CPUs, with each functional starting from the last one's orbitals": {"PBEsol": 3.1, "r²SCAN": 4.0, "HSE06": 18.5}, "run_times": ["single points of the ground state in VASP, in PBEsol, then r²SCAN, then HSE06, 2 runs (243 to 244 atoms): 1,732 to 2,031 s each on 32 vCPUs (AMD EPYC, Intel Xeon).", "single points with a core hole in VASP, in PBEsol, then r²SCAN, then HSE06, 13 runs (243 to 244 atoms): 1,027 to 2,166 s each on 32 vCPUs (AMD EPYC, Intel Xeon)."]}